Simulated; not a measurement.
{"formula": "MgZn2Cr3O8", "space_group": "R-3m", "property": "relaxed structure and formation energy", "method": {"name": "r²SCAN+U (U = 1 eV on Cr)", "program": "dft", "known_error": "On oxides and halides with a U in our tests, it missed measured formation enthalpies by 0.03 eV per atom and volumes by 1% on average. Its competing phases and elements may have used any of our builds. Put on one zero, their energies agreed within 0.13 meV per atom in nine of ten, but about one magnetic run in fifty ended in another state."}, "notes": ["A learned potential took the relaxation's first steps, and DFT finished it. No distortion of lower symmetry was looked for, except any that an order of spins or orbitals brings, so the crystal may be unstable against one.", "The hull is built from a list of measured and predicted phases of these elements, in the same method. Most of those were relaxed by a learned potential and then loosely by DFT, which in a few left the potential's cell as it was.", "The energies of the metals with a U, and of O₂, F₂ and Cl₂, each have a shift that is fitted to measured formation enthalpies.", "A label such as O1 counts that element's sites, in the structure's order.", "The formation energy is relative to hcp Mg, hcp Zn, Cr's fitted energy and O₂'s fitted energy.", "Our list of phases has no other structure of this formula, so none was compared.", "r²SCAN+U can choose the wrong magnetic order, or give one to a crystal that really has none."], "caution": "Some of these results are doubtful; see the notes after them.", "structure": {"cell": {"a": 5.89, "c": 14.355}, "sites": [["Mg", "3a", 0, 0, 0], ["Zn", "6c", 0, 0, 0.3793], ["Cr", "9d", 0.5, 0, 0.5], ["O", "6c", 0, 0, 0.2403], ["O", "18h", 0.1531, 0.8469, 0.0922]], "relaxed_in": "r²SCAN+U (U = 1 eV on Cr)", "before_relaxation": {"source": "a guess, made by putting other elements into another crystal's structure, and relaxing or resizing it with learned potentials", "space_group": "R-3m", "cell": {"a": 5.875, "c": 14.405}, "sites": [["Mg", "3a", 0, 0, 0], ["Zn", "6c", 0, 0, 0.3792], ["Cr", "9d", 0.5, 0, 0.5], ["O", "6c", 0, 0, 0.2399], ["O", "18h", 0.1528, 0.8472, 0.0921]]}}, "values": {"formation_energy_eV_per_atom": -2.267, "energy_above_hull_meV_per_atom": 9, "band_gap_eV": 0.0, "states_at_fermi_level_per_eV_per_atom": 0.15, "unenhanced_sommerfeld_coefficient_mJ_per_K2_per_mol_of_atoms": 0.35, "density_g_per_cm3": 5.07, "volume_Å3_per_atom": 10.27, "magnetic_order": "ferromagnetic", "kind_of_order_is_decided_in_this_method": true, "net_moment_μB_per_formula_unit": 8.0, "dimensions_of_bonding": 3, "is_polar": false, "nearest_neighbours_Å": {"Cr–O": 1.95, "Zn–O": 1.96, "Mg–O": 2.05}, "neighbours": {"Mg": "6 O at 2.05 Å [MgO₆ octahedron, angles 83 to 97°]", "Zn": "4 O (3 at 1.96 and 1 at 2.00 Å) [ZnO₄ tetrahedron]", "Cr": "6 O (4 at 1.95 and 2 at 2.00 Å) [CrO₆ octahedron, angles 84 to 96°]", "O1": "1 Zn at 2.00 Å and 3 Cr at 2.00 Å", "O2": "2 Cr at 1.95 Å, 1 Zn at 1.96 Å and 1 Mg at 2.05 Å"}, "shortest_distances_of_other_pairs_Å": {"Mg–Cr": 2.94, "Cr–Cr": 2.95, "Zn–Cr": 3.42, "Zn–Zn": 3.46, "Mg–Zn": 3.46}, "lowest_mixture_of_other_formulas": [{"formula": "ZnCr2O4", "space_group": "Fd-3m", "share_of_atoms": 0.667, "formation_energy_eV_per_atom": -2.261, "structure_is_from": "the Materials Project"}, {"formula": "MgCrO4", "space_group": "Cmcm", "share_of_atoms": 0.143, "formation_energy_eV_per_atom": -2.205, "structure_is_from": "the Materials Project"}, {"formula": "MgO", "space_group": "Fm-3m", "share_of_atoms": 0.095, "formation_energy_eV_per_atom": -3.047, "structure_is_from": "the Materials Project"}, {"formula": "ZnO", "space_group": "P6_3mc", "share_of_atoms": 0.095, "formation_energy_eV_per_atom": -1.71, "structure_is_from": "the Materials Project"}], "energy_above_that_mixture_meV_per_atom": 9}, "notes_on_the_results": {"notes": ["The states at the Fermi level are averaged over about 0.1 eV. Its bands overlap so little that this average may be what gives it most of them, so they and the Sommerfeld coefficient are only rough.", "Through its 6 O, Mg shares edges with 6 Cr, and corners with 6 Zn. Through its 4 O, Zn shares corners with 3 Mg and 9 Cr. Through its 6 O, Cr shares edges with 2 Mg and 4 Cr, and corners with 6 Zn.", "The relaxed crystal is itself among the listed phases, one built by analogy with a form of MgZn₂V₃O₈.", "Occupations of the d shells' natural orbitals, out of 1 for each spin, with U = 1 eV on Cr: Cr, majority 0.98 × 2, 0.80, 0.36, 0.32 and minority 0.27, 0.26, 0.12, 0.10 × 2.", "The electrons with a U may settle in several states, and this is the lowest that a search found in this cell.", "It has no gap, as the valence and conduction bands overlap, by at least 0.14 eV.", "The crystal comes out as a metal with its U, which suits insulators: a U favours moments, and an order of charges or orbitals that would open a gap can be missed."]}, "run_times": {"relaxation_and_ground_state": ["The learned potential PET-OMat, first guess at the structure, which DFT may not use (14 atoms): 9 s on 4 vCPUs (Intel Xeon).", "r²SCAN+U single point, 15 runs (14 atoms): from 8 s (50 k-points, spin-polarised, light settings) to 28 s (4×4×4 k-mesh, spin-polarised) on 4 vCPUs (AMD EPYC), summing to 3.7 min.", "r²SCAN+U single point, 12 runs (spin-polarised): from 9 s (14 atoms, 6×6×6 k-mesh, light settings) to 1.8 min (28 atoms, 392 k-points) on 16 vCPUs (AMD EPYC), summing to 6.2 min.", "r²SCAN+U search for the lowest filling of the orbitals, 2 runs (14 atoms, 16 k-points, spin-polarised, light settings): 7 to 16 s each on 4 vCPUs (AMD EPYC).", "r²SCAN+U relaxation, 3 runs (spin-polarised, 6 steps): from 20 s (14 atoms, 7×7×7 k-mesh) to 97 s (56 atoms, 80 k-points) on 16 vCPUs (AMD EPYC), summing to 2.8 min.", "r²SCAN+U single point with band energies, 3 runs (14 atoms, 784 k-points, spin-polarised): from 17 s (bands at 33 k-points) to 43 s (bands at 528 k-points) on 16 vCPUs (AMD EPYC), summing to 83 s.", "Together these used 3.1 vCPU-hours."]}}